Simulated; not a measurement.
{"formula": "V5RuGa2", "space_group": "P-4m2", "property": "optical response and colour of a metal", "method": {"name": "r²SCAN", "program": "dft", "known_error": "In our tests on 21 metals, its reflectance near 633 nm missed the measured one by 4 percentage points in the median, but by 19 to 28 in copper, TiN and AuAl₂, and in an earlier test by 38 in VN."}, "notes": ["The spectrum is that of independent particles, without local fields or spin–orbit coupling. The free electrons' damping isn't calculated, but taken as 0.1 eV. The transitions between bands are smeared by 0.1 eV, and their lifetimes, which would smooth peaks and dips, are left out.", "A reflectance is a flat surface's at normal incidence, and the colour is that of its mirror reflection in daylight. They and ε are means over polarisations. The film is free-standing and has that mean ε, and the sunlight is AM1.5G. The sphere is far smaller than the wavelength, and a value for a range is a mean over photon energy. The dip is the lowest clear local minimum from 390 to 750 nm, and its place is only rough.", "These are the figures of the magnetic order that is given, and can change much with that order. The plasma energy and colour can be far off if the moments are false.", "The lowest plasmon is taken as the first energy at which ε₁ rises through zero with an ε₂ under 2, or under 5 if that zero is sharp. The strongest peak of energy loss can lie far higher. Over 8 eV ε₁ often grazes zero, so the plasmon can be many eV wide, and another zero could have counted. Its energy hasn't been tested against measurement."], "caution": "The crystal's structure or ground state is in some doubt; see the notes after the results.", "values": {"unscreened_plasma_energy_of_free_electrons_eV": 2.72, "least_unscreened_plasma_energy_over_polarisations_eV": 2.07, "polarisation_of_plasmon_and_onset": "across c", "lowest_plasmon_eV": 20.07, "interband_onset_eV": null, "reflectance_percent": {"450 nm": 60, "550 nm": 59, "633 nm": 61, "650 nm": 61}, "permittivity_at_633_nm": {"ε1": -0.48, "ε2": 31}, "dip_in_reflectance": {"wavelength_nm": 410, "reflectance_percent": 56}, "interband_ε2": {"0.5 eV": 90, "0.75 eV": 73, "1 eV": 62, "1.25 eV": 46, "1.5 eV": 38, "2 eV": 30, "3 eV": 20, "5 eV": 10}, "plasmonic_quality_−ε1/ε2_at_633_nm": 0.02, "colour_CIELAB": {"L*": 82, "a*": 0, "b*": 0, "C*": 0}, "sunlight_absorbed_by_an_opaque_piece_percent": 37, "daylight_through_a_10_nm_film_percent": 15, "width_of_hyperbolic_range_eV": 0.0, "absorption_of_a_small_sphere_in_water_um2_per_um3": {"400 to 700 nm": 11, "700 to 1350 nm": 3.4}, "mean_interband_ε2_from_800_to_2500_nm": 60}, "structure": {"cell": {"a": 4.712, "c": 4.793}, "sites": [["V", "1a", 0, 0, 0], ["V", "4k", 0.2511, 0.5, 0.2508], ["Ru", "1d", 0, 0, 0.5], ["Ga", "2g", 0, 0.5, 0.7555]], "relaxed_in": "r²SCAN", "starting_structure": "a guess, made by putting other elements into another crystal's structure, and relaxing or resizing it with learned potentials"}, "ground_state": {"method": "r²SCAN", "program": "dft", "energy_above_hull_meV_per_atom": 0, "magnetic_order": "ferromagnetic", "kind_of_order_is_decided_in_this_method": false}, "notes_on_the_results": {"notes": ["The free electrons' plasma energy is 2.72 eV (3.0 across c and 2.1 along c). The plasmon is given for light polarised across c, where the crystal conducts best. That polarisation's ε₁ first rises through zero at 0.35 eV, but with an ε₂ of 139 that is too damped to count as a plasmon. The lowest zero that is sharp, or has little loss, is the plasmon at 20.07 eV.", "For light polarised across c, the ε₂ of the transitions between bands is already over 1 at 0.3 eV, the lowest energy that is looked at, so no onset is given. A clear window, in which it stays under 1 just above the plasmon, is looked for only where the plasmon lies under 5 eV.", "At 633 nm, by axis, ε is −2.7 + 30i across c and 3.9 + 32i along c.", "The absorption of a small sphere of it in water has no strong, clear peak between 0.5 and 5 eV, but rises to 52 μm² per μm³ by 5 eV. The sphere's plasmon needs ε₁ near −3.5 and a small ε₂.", "From 0.86 eV to 2.57 eV, ε₁ is negative for one polarisation and positive for another, and that is the widest of several such stretches. But to count as hyperbolic it has to be larger in size than ε₂ in both, and no such range is 0.05 eV wide. Within that stretch it comes nearest at 1.52 eV, where ε is −5.7 + 38i across c and 8.5 + 36i along c.", "The remaining notes are on the crystal's structure and ground state.", "The magnetic order is undecided, since the lowest states are too close to rank with confidence. DFT often gives a metal weak moments that the real one lacks, so this one's may not be real."]}, "run_times": {"this_property": ["r²SCAN single point with independent-particle optics (8 atoms, 864 k-points, 64 empty bands, k·p interpolation between the k-points, spin-polarised): 43 min on 4 vCPUs (AMD EPYC)."]}}